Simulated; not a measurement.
{"formula": "Zr6As2S", "space_group": "C2/m", "property": "relaxed structure and formation energy", "method": {"name": "r²SCAN", "program": "dft", "known_error": "On compounds other than oxides and halides in our tests, it missed measured formation enthalpies by 0.06 eV per atom and volumes by 1.6% on average. Its competing phases and elements may have used any of our builds. Put on one zero, their energies agreed within 0.13 meV per atom in nine of ten, but about one magnetic run in fifty ended in another state."}, "notes": ["A learned potential took the relaxation's first steps, and DFT finished it. No distortion of lower symmetry was looked for, except any that an order of spins or orbitals brings, so the crystal may be unstable against one.", "The hull is built from a list of measured and predicted phases of these elements, in the same method. Most of those were relaxed by a learned potential and then loosely by DFT, which in a few left the potential's cell as it was.", "In our tests the cohesive energies of 22 transition metals missed by 0.4 eV per atom on average, and a compound carries its elements' errors in proportion.", "The states at the Fermi level are averaged over about 0.1 eV.", "A label such as Zr1 counts that element's sites, in the structure's order.", "Our list of phases has no other structure of this formula, so none was compared."], "values": {"formation_energy_eV_per_atom": -1.092, "energy_above_hull_meV_per_atom": 41, "cohesive_energy_eV_per_atom": 5.85, "band_gap_eV": 0.0, "states_at_fermi_level_per_eV_per_atom": 0.71, "unenhanced_sommerfeld_coefficient_mJ_per_K2_per_mol_of_atoms": 1.68, "density_g_per_cm3": 6.7, "volume_Å3_per_atom": 20.08, "magnetic_order": "none", "dimensions_of_bonding": 3, "is_polar": false, "nearest_neighbours_Å": {"Zr–S": 2.51, "Zr–As": 2.78}, "neighbours": {"Zr1": "1 S at 2.51 Å, 3 As (2 at 2.81 and 1 at 3.53 Å) and 11 Zr at 3.20 to 3.70 Å", "Zr2": "2 S at 2.52 Å (94° apart), 3 As (2 at 2.80 and 1 at 2.94 Å) and 10 Zr at 3.14 to 3.70 Å", "Zr3": "3 As (2 at 2.78 and 1 at 2.87 Å) and 11 Zr at 3.20 to 3.70 Å", "As": "9 Zr (8 at 2.78 to 2.94 and 1 at 3.53 Å)", "S": "6 Zr (2 at 2.51 and 4 at 2.52 Å) [SZr₆ octahedron, angles 86 to 94°]"}, "lowest_mixture_of_other_formulas": [{"formula": "Zr3As", "space_group": "P4_2/n", "share_of_atoms": 0.533, "formation_energy_eV_per_atom": -0.834, "structure_is_from": "the Materials Project"}, {"formula": "Zr7As4", "space_group": "C2/m", "share_of_atoms": 0.244, "formation_energy_eV_per_atom": -1.126, "structure_is_from": "the Materials Project"}, {"formula": "ZrS", "space_group": "P-6m2", "share_of_atoms": 0.222, "formation_energy_eV_per_atom": -1.859, "structure_is_by_analogy": true}], "energy_above_that_mixture_meV_per_atom": 41}, "structure": {"cell": {"a": 11.27, "b": 3.695, "c": 8.679, "beta": 90.68}, "sites": [["Zr", "4i", 0.058, 0, 0.7218], ["Zr", "4i", 0.3537, 0, 0.9438], ["Zr", "4i", 0.3584, 0, 0.558], ["As", "4i", 0.2544, 0, 0.2551], ["S", "2a", 0, 0, 0]], "relaxed_in": "r²SCAN", "before_relaxation": {"source": "a calculated one from the Alexandria database", "space_group": "C2/m", "cell": {"a": 11.285, "b": 3.718, "c": 8.688, "beta": 90.87}, "sites": [["Zr", "4i", 0.0577, 0, 0.7212], ["Zr", "4i", 0.3539, 0, 0.9443], ["Zr", "4i", 0.3593, 0, 0.5583], ["As", "4i", 0.254, 0, 0.2557], ["S", "2a", 0, 0, 0]]}}, "notes_on_the_results": {"notes": ["Through its 3 As and 1 S, Zr1 shares edges with 6 Zr, and corners with 17 Zr (Zr–As/S–Zr 60 to 180°). Through its 3 As and 2 S, Zr2 shares edges with 11 Zr, and corners with 12 Zr (Zr–As/S–Zr 116 to 180°). Through its 3 As, Zr3 shares edges with 4 Zr, and corners with 16 Zr (Zr–As–Zr 60 to 138°).", "The formation energy is relative to ω-Zr (lower in r²SCAN than its usual form), black As (not its usual form) and orthorhombic S₈.", "The relaxed crystal is itself among the listed phases, one from Alexandria.", "No lower state came from starting with parallel or opposed spins."]}, "run_times": {"relaxation_and_ground_state": ["The learned potential PET-MAD, first guess at the structure, which DFT may not use (9 atoms): 9 s on 4 vCPUs (Intel Xeon).", "r²SCAN single point, 3 runs (9 atoms): from 10 s (200 k-points, light settings) to 14 s (48 k-points, spin-polarised) on 4 vCPUs (AMD EPYC), summing to 36 s.", "r²SCAN single point, 9 runs: from 9 s (9 atoms, 200 k-points, spin-polarised, light settings) to 19 s (18 atoms, 100 k-points, spin-polarised, light settings) on 16 vCPUs (AMD EPYC), summing to 2.1 min.", "r²SCAN relaxation (9 atoms, 240 k-points, 6 steps): 13 s on 16 vCPUs (AMD EPYC).", "r²SCAN single point with band energies (9 atoms, 288 k-points, bands at 315 k-points): 16 s on 16 vCPUs (AMD EPYC).", "Together these used 45 vCPU-minutes."]}}